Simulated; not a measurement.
{"formula": "V2Ir3Zn", "space_group": "P4/mmm", "property": "relaxed structure and formation energy", "method": {"name": "r²SCAN", "program": "dft", "known_error": "On magnetic metals in our tests, it missed measured formation enthalpies by 0.08 eV per atom and volumes by 2% on average. Its competing phases and elements may have used any of our builds. Put on one zero, their energies agreed within 0.13 meV per atom in nine of ten, but about one magnetic run in fifty ended in another state."}, "notes": ["A learned potential took the relaxation's first steps, and DFT finished it. No distortion of lower symmetry was looked for, except any that an order of spins or orbitals brings, so the crystal may be unstable against one.", "The values with spin–orbit coupling rest on a further run, with no atom moved and the spins started along c. All the others leave it out.", "The hull is built from a list of measured and predicted phases of these elements, in the same method. Most of those were relaxed by a learned potential and then loosely by DFT, which in a few left the potential's cell as it was.", "In our tests the cohesive energies of 22 transition metals missed by 0.4 eV per atom on average, and a compound carries its elements' errors in proportion.", "The states at the Fermi level are averaged over about 0.1 eV.", "A label such as Ir1 counts that element's sites, in the structure's order.", "The formation energy is relative to bcc V, fcc Ir and hcp Zn.", "Our list of phases has no other structure of this formula, so none was compared.", "r²SCAN can give a metal moments that are too large, or that the real one lacks, and can choose the wrong order."], "structure": {"cell": {"a": 2.81, "c": 10.444}, "sites": [["V", "2g", 0, 0, 0.1725], ["Ir", "1c", 0.5, 0.5, 0], ["Ir", "2h", 0.5, 0.5, 0.3286], ["Zn", "1b", 0, 0, 0.5]], "relaxed_in": "r²SCAN", "before_relaxation": {"source": "a calculated one from the Alexandria database", "space_group": "P4/mmm", "cell": {"a": 2.815, "c": 10.619}, "sites": [["V", "2g", 0, 0, 0.1712], ["Ir", "1c", 0.5, 0.5, 0], ["Ir", "2h", 0.5, 0.5, 0.3271], ["Zn", "1b", 0, 0, 0.5]]}}, "values": {"formation_energy_eV_per_atom": -0.51, "energy_above_hull_meV_per_atom": 13, "cohesive_energy_eV_per_atom": 5.87, "band_gap_eV": 0.0, "states_at_fermi_level_per_eV_per_atom": 0.52, "unenhanced_sommerfeld_coefficient_mJ_per_K2_per_mol_of_atoms": 1.23, "density_g_per_cm3": 14.98, "volume_Å3_per_atom": 13.75, "magnetic_order": "antiferromagnetic", "kind_of_order_is_decided_in_this_method": true, "net_moment_μB_per_formula_unit": 0.0, "formation_energy_with_spin_orbit_eV_per_atom": -0.502, "band_gap_with_spin_orbit_eV": 0.0, "states_at_fermi_level_with_spin_orbit_per_eV_per_atom": 0.54, "dimensions_of_bonding": 3, "is_polar": false, "nearest_neighbours_Å": {"V–Ir": 2.57, "Ir–Zn": 2.67}, "neighbours": {"V": "8 Ir (4 at 2.57 and 4 at 2.68 Å) and 4 V at 2.81 Å [cuboctahedron]", "Ir1": "8 V at 2.68 Å and 4 Ir at 2.81 Å [cuboctahedron]", "Ir2": "4 V at 2.57 Å, 4 Zn at 2.67 Å and 4 Ir at 2.81 Å [cuboctahedron]", "Zn": "8 Ir at 2.67 Å and 4 Zn at 2.81 Å [cuboctahedron]"}, "shortest_distances_of_other_pairs_Å": {"V–Zn": 3.42}, "lowest_mixture_of_other_formulas": [{"formula": "VIr", "space_group": "Cmmm", "share_of_atoms": 0.574, "formation_energy_eV_per_atom": -0.605, "structure_is_from": "the Materials Project"}, {"formula": "Ir4Zn9", "space_group": "I4/mmm", "share_of_atoms": 0.241, "formation_energy_eV_per_atom": -0.305, "structure_is_from": "our own calculations"}, {"formula": "VIr3", "space_group": "P6_3/mmc", "share_of_atoms": 0.185, "formation_energy_eV_per_atom": -0.554, "structure_is_from": "the Materials Project"}], "energy_above_that_mixture_meV_per_atom": 13}, "notes_on_the_results": {"notes": ["The VIr₃ in the mixture lies 19 meV per atom below a measured form, which is in space group Pm-3m (COD 1538096)."]}, "run_times": {"relaxation_and_ground_state": ["The learned potential PET-OMat, first guess at the structure, which DFT may not use (6 atoms): 8 s on 4 vCPUs (AMD EPYC).", "r²SCAN single point, 14 runs: from 8 s (6 atoms, 392 k-points, light settings) to 37 s (12 atoms, 200 k-points, spin-polarised, light settings) on 4 vCPUs (AMD EPYC), summing to 4.6 min.", "r²SCAN single point, 3 runs (spin-polarised): from 22 s (24 atoms, 128 k-points, light settings) to 83 s (24 atoms, 512 k-points) on 16 vCPUs, summing to 2.4 min.", "r²SCAN relaxation, 5 runs (spin-polarised): from 10 s (6 atoms, 484 k-points, 6 steps) to 51 s (24 atoms, 126 k-points, 6 steps) on 16 vCPUs (AMD EPYC), summing to 2.0 min.", "r²SCAN single point, 4 runs (12 atoms, spin-polarised, light settings): from 73 s to 86 s (both of those: 200 k-points) on 4 vCPUs (AMD EPYC), summing to 5.3 min.", "r²SCAN single point with band energies (12 atoms, 1,024 k-points, bands at 155 k-points, spin-polarised): 32 s on 16 vCPUs (AMD EPYC).", "r²SCAN single point with density of states (12 atoms, 100 k-points, 800-point k-mesh for the density of states, spin-polarised): 11 s on 16 vCPUs (AMD EPYC).", "r²SCAN+SOC single point with density of states (12 atoms, 100 k-points, 800-point k-mesh for the density of states): 24 s on 16 vCPUs (AMD EPYC).", "Together these used 2.1 vCPU-hours."]}}